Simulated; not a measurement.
{"formula": "SnCl2", "space_group": "Pnma", "property": "infrared spectrum", "method": {"name": "r²SCAN+rVV10, from the harmonic vibrations at Γ and the Born charges, with the response to a field in r²SCAN", "program": "dft", "known_error": "In our tests of r²SCAN on 200 measured infrared and Raman lines of 41 crystals, half of the frequencies were within 1.6% and nine in ten within 7%, soft ones worst, but no intensity was compared with a measurement."}, "notes": ["By symmetry, the optical modes are 6Ag + 3B1g + 6B2g + 3B3g, seen in Raman spectra alone; 5B1u + 2B2u + 5B3u, seen in infrared spectra alone; and 3Au, seen in neither.", "Only a few kinds of bond are examined in naming a mode's motion, so it may also stretch others.", "The lines are at their harmonic, transverse frequencies. Stability away from Γ wasn't calculated. Intensities are areas, averaged over directions and for a mole of the formula as it's written. A relative one has the largest as 100, and is null where symmetry forbids the line. Brackets give the direction of the field that is absorbed. Only the main shares of the kinetic energy are given.", "The values leave out spin–orbit coupling.", "The remaining notes are on the crystal's structure and ground state.", "The gap of a halide in r²SCAN+rVV10 is typically 25 to 35% too narrow, by our tests."], "caution": "Some of these results are doubtful; see the notes after them.", "values": {"infrared_active_lines": 12, "strongest_line_cm-1": 44, "its_intensity_km_per_mol": 353, "total_intensity_km_per_mol": 863, "highest_polar_longitudinal_frequency_cm-1": 260, "lines": [{"frequency_cm-1": 17, "symmetry": "B1g", "relative_intensity": null, "raman_active": true, "kinetic_energy": "Sn 98%"}, {"frequency_cm-1": 23, "symmetry": "B3g", "relative_intensity": null, "raman_active": true, "kinetic_energy": "Sn 98%"}, {"frequency_cm-1": 24, "symmetry": "Au", "relative_intensity": null, "raman_active": false, "kinetic_energy": "Sn 95%"}, {"frequency_cm-1": 24, "symmetry": "B1u (∥ c)", "relative_intensity": 0, "raman_active": false, "kinetic_energy": "Sn 71%, Cl 29%"}, {"frequency_cm-1": 44, "symmetry": "B2u (∥ b)", "relative_intensity": 100, "raman_active": false, "kinetic_energy": "Cl 63%, Sn 37%", "motion": "stretches Sn–Cl"}, {"frequency_cm-1": 49, "symmetry": "B3u (∥ a)", "relative_intensity": 30, "raman_active": false, "kinetic_energy": "Cl 52%, Sn 48%"}, {"frequency_cm-1": 55, "symmetry": "Ag", "relative_intensity": null, "raman_active": true, "kinetic_energy": "Sn 79%, Cl 21%"}, {"frequency_cm-1": 72, "symmetry": "B1u (∥ c)", "relative_intensity": 0, "raman_active": false, "kinetic_energy": "Cl 75%, Sn 25%"}, {"frequency_cm-1": 80, "symmetry": "Au", "relative_intensity": null, "raman_active": false, "kinetic_energy": "Cl 95%", "motion": "stretches Sn–Cl"}, {"frequency_cm-1": 83, "symmetry": "B3u (∥ a)", "relative_intensity": 24, "raman_active": false, "kinetic_energy": "Cl 52%, Sn 48%"}, {"frequency_cm-1": 87, "symmetry": "B2g", "relative_intensity": null, "raman_active": true, "kinetic_energy": "Sn 84%, Cl 16%"}, {"frequency_cm-1": 88, "symmetry": "Ag", "relative_intensity": null, "raman_active": true, "kinetic_energy": "Sn 86%"}, {"frequency_cm-1": 101, "symmetry": "B2g", "relative_intensity": null, "raman_active": true, "kinetic_energy": "Sn 75%, Cl 25%"}, {"frequency_cm-1": 107, "symmetry": "Ag", "relative_intensity": null, "raman_active": true, "kinetic_energy": "Cl 90%", "motion": "stretches Sn–Cl"}, {"frequency_cm-1": 116, "symmetry": "B2g", "relative_intensity": null, "raman_active": true, "kinetic_energy": "Cl 91%", "motion": "stretches Sn–Cl"}, {"frequency_cm-1": 137, "symmetry": "B3g", "relative_intensity": null, "raman_active": true, "kinetic_energy": "Cl 100%"}, {"frequency_cm-1": 139, "symmetry": "B1g", "relative_intensity": null, "raman_active": true, "kinetic_energy": "Cl 99%"}, {"frequency_cm-1": 145, "symmetry": "B3u (∥ a)", "relative_intensity": 29, "raman_active": false, "kinetic_energy": "Cl 94%", "motion": "stretches Sn–Cl"}, {"frequency_cm-1": 149, "symmetry": "B1u (∥ c)", "relative_intensity": 28, "raman_active": false, "kinetic_energy": "Cl 73%, Sn 27%"}, {"frequency_cm-1": 150, "symmetry": "Au", "relative_intensity": null, "raman_active": false, "kinetic_energy": "Cl 100%", "motion": "stretches Sn–Cl"}, {"frequency_cm-1": 158, "symmetry": "B3u (∥ a)", "relative_intensity": 0, "raman_active": false, "kinetic_energy": "Cl 85%"}, {"frequency_cm-1": 165, "symmetry": "B2u (∥ b)", "relative_intensity": 10, "raman_active": false, "kinetic_energy": "Cl 99%", "motion": "stretches Sn–Cl"}, {"frequency_cm-1": 166, "symmetry": "B1g", "relative_intensity": null, "raman_active": true, "kinetic_energy": "Cl 99%", "motion": "stretches Sn–Cl"}, {"frequency_cm-1": 166, "symmetry": "Ag", "relative_intensity": null, "raman_active": true, "kinetic_energy": "Cl 96%"}, {"frequency_cm-1": 166, "symmetry": "B2g", "relative_intensity": null, "raman_active": true, "kinetic_energy": "Cl 97%"}, {"frequency_cm-1": 173, "symmetry": "B1u (∥ c)", "relative_intensity": 2, "raman_active": false, "kinetic_energy": "Cl 98%"}, {"frequency_cm-1": 173, "symmetry": "B3g", "relative_intensity": null, "raman_active": true, "kinetic_energy": "Cl 99%", "motion": "stretches Sn–Cl"}, {"frequency_cm-1": 179, "symmetry": "Ag", "relative_intensity": null, "raman_active": true, "kinetic_energy": "Cl 87%"}, {"frequency_cm-1": 193, "symmetry": "B2g", "relative_intensity": null, "raman_active": true, "kinetic_energy": "Cl 87%"}, {"frequency_cm-1": 202, "symmetry": "Ag", "relative_intensity": null, "raman_active": true, "kinetic_energy": "Cl 93%", "motion": "stretches Sn–Cl"}, {"frequency_cm-1": 213, "symmetry": "B2g", "relative_intensity": null, "raman_active": true, "kinetic_energy": "Cl 85%, Sn 15%", "motion": "stretches Sn–Cl"}, {"frequency_cm-1": 222, "symmetry": "B1u (∥ c)", "relative_intensity": 19, "raman_active": false, "kinetic_energy": "Cl 88%", "motion": "stretches Sn–Cl"}, {"frequency_cm-1": 254, "symmetry": "B3u (∥ a)", "relative_intensity": 2, "raman_active": false, "kinetic_energy": "Cl 80%, Sn 20%", "motion": "stretches Sn–Cl"}]}, "structure": {"cell": {"a": 7.827, "b": 4.316, "c": 9.304}, "sites": [["Sn", "4c", 0.2306, 0.25, 0.0708], ["Cl", "4c", 0.0226, 0.25, 0.8479], ["Cl", "4c", 0.1431, 0.25, 0.4222]], "relaxed_in": "r²SCAN+rVV10", "starting_structure": "a calculated one from the Materials Project"}, "ground_state": {"method": "r²SCAN+rVV10", "program": "dft", "energy_above_hull_meV_per_atom": 0, "magnetic_order": "none"}, "notes_on_the_results": {"notes": ["The Born charges, as means over directions and each element's atoms, are 3.51 for Sn and −1.75 for Cl. A line's dipole needn't follow from the mean Born charges, since their principal values run from 2.78 to 4.15 for Sn and from −2.50 to −1.09 for Cl.", "The lowest vibration at Γ, at 17 cm⁻¹, is too near zero to tell whether the crystal would distort.", "The remaining notes are on the crystal's structure and ground state.", "The crystal's relaxation began in space group P2_1/c with 24 atoms in the primitive cell, and ended within 0.03 Å of the higher symmetry of space group Pnma."]}, "run_times": {"this_property": ["r²SCAN+rVV10 finite-difference Γ-point phonons with their ground state (12 atoms, 36 k-points): 68 s on 16 vCPUs (Intel Xeon).", "r²SCAN DFPT permittivity and Born charges with their ground state (12 atoms, 36 k-points, further k-points of its own for the field's response): 31 s on 16 vCPUs (Intel Xeon).", "Together these used 26 vCPU-minutes."]}}